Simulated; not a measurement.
{"formula": "Ti4PTe5", "space_group": "C2/m", "property": "electric field gradients and quadrupole couplings", "method": {"name": "r²SCAN", "program": "dft", "known_error": "In our tests on 74 crystals, 83 quadrupole couplings of various elements lay typically 10% from the measured ones, and within 25% four times in five, though small ones can be far off."}, "notes": ["The gradients are for atoms at rest. Vzz is the tensor's principal value of largest size. A coupling is the size of eQVzz/h, for the isotope's tabulated quadrupole moment Q (Stone, IAEA, INDC(NDS)-0833, 2021). A site's number counts its element's sites in the structure's order.", "Spin–orbit coupling is left out, which can move the gradients at and beside Te. In our tests it moved some heavy elements' by next to nothing, and Bi's in Bi₂Se₃ by over half."], "caution": "Some of these results are doubtful; see the notes after them.", "structure": {"cell": {"a": 16.902, "b": 3.699, "c": 7.767, "beta": 102.26}, "sites": [["Ti", "4i", 0.145, 0, 0.072], ["Ti", "4i", 0.498, 0, 0.2124], ["P", "2a", 0, 0, 0], ["Te", "2c", 0, 0, 0.5], ["Te", "4i", 0.3287, 0, 0.1736], ["Te", "4i", 0.3376, 0, 0.6631]], "relaxed_in": "r²SCAN", "starting_structure": "a calculated one from the Alexandria database"}, "values": {"sites": {"Ti1": {"Vzz_1e21_V_per_m2": -2.27, "asymmetry": 0.4, "Vzz_axis": "along c", "isotope": "49Ti", "quadrupole_coupling_size_MHz": 13.6, "highest_NQR_line_MHz": 2.86}, "Ti2": {"Vzz_1e21_V_per_m2": -1.59, "asymmetry": 0.45, "Vzz_axis": "towards a neighbouring Te", "isotope": "49Ti", "quadrupole_coupling_size_MHz": 9.5, "highest_NQR_line_MHz": 1.99}, "P": {"Vzz_1e21_V_per_m2": -1.67, "asymmetry": 0.23}, "Te1": {"Vzz_1e21_V_per_m2": -17.7, "asymmetry": 0.14}, "Te2": {"Vzz_1e21_V_per_m2": -9.37, "asymmetry": 0.7}, "Te3": {"Vzz_1e21_V_per_m2": -10.0, "asymmetry": 0.06}}}, "ground_state": {"method": "r²SCAN", "program": "dft", "energy_above_hull_meV_per_atom": 50, "magnetic_order": "none"}, "notes_on_the_results": {"notes": ["At Ti2, a coarser mesh of k-points changes the gradient by 6%.", "At P, Te1, Te2 and Te3, a coarser mesh of k-points may change the gradient by up to a quarter, or by 0.04 × 10²¹ V/m² where it is small."]}, "run_times": {"this_property": ["r²SCAN single point with electric field gradients, 2 runs (10 atoms): 27 s (864 k-points) and 49 s (1,728 k-points) on 16 vCPUs (AMD EPYC)."]}}